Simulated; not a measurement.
{"formula": "NbRh3In2", "space_group": "P4/mmm", "property": "Bader charges", "method": {"name": "r²SCAN, with Bader's analysis of the density", "program": "our DFT code", "known_error": "In our tests on over 100 crystals, our DFT code's and VASP's mean charges of an element differed by 0.01 e in the median, and by about 0.3 e at most, in perchlorates, where our DFT code's match a calculation with all the electrons."}, "notes": ["Sites are numbered by element in the order of the structure's list, and are given only where an element's atoms differ by 0.05 e or more.", "A Bader charge is not an oxidation state: in a salt it's usually smaller, and in an alloy it also counts how the atoms share the space.", "Our own script averages the atoms' charges, and gives any maximum of the density on a bond between two like atoms of a non-metal or metalloid to those atoms.", "Electrons between the atoms, as in an electride, count as an atom's unless the density has a maximum there."], "structure": {"cell": {"a": 3.008, "c": 10.745}, "sites": [["Nb", "1a", 0, 0, 0], ["Rh", "1d", 0.5, 0.5, 0.5], ["Rh", "2h", 0.5, 0.5, 0.1654], ["In", "2g", 0, 0, 0.3349]], "relaxed_in": "r²SCAN", "starting_structure": "a calculated one from the Alexandria database"}, "values": {"mean_charges_e": {"Nb": 1.21, "Rh": -0.82, "In": 0.63}, "charges_of_unlike_sites_e": {"Rh1": -0.67, "Rh2": -0.9}, "mean_basin_volumes_Å3": {"Nb": 13.6, "Rh": 17.9, "In": 14.9}}, "ground_state": {"method": "r²SCAN", "program": "our DFT code", "energy_above_hull_meV_per_atom": 43, "magnetic_order": "none"}, "run_times": {"this_property": ["Our DFT code, r²SCAN single point with Bader charges (6 atoms, 864 k-points): 15 s on 4 vCPUs (AMD EPYC)."]}}